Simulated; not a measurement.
{"formula": "Sr2MgIn4Al3", "space_group": "P-4m2", "property": "plasma frequency and Fermi velocity", "method": {"name": "r²SCAN", "program": "The DFT code and BoltzTraP2 26.3.1", "known_error": "In our tests on 28 metals, its plasma frequencies missed the measured ones by 13% in the median and were mostly too high, most of all in the magnets Fe and FeSn, at 1.7 and 2.6 times the measured."}, "notes": ["BoltzTraP2 interpolated the bands from 3696 irreducible k-points. The sums over the Fermi surface are at 300 K, without spin–orbit coupling. The plasma frequency is Drude's, unscreened. All electrons are taken to have one mean free path λ, which isn't calculated. Correlations that make electrons heavier are left out."], "values": {"plasma_frequency_eV": 3.92, "rms_fermi_velocity_1e5_m_per_s": 8.58, "resistivity_times_mean_free_path_1e-16_ohm_m2": 29.0, "lowest_plasma_frequency_eV": 1.96, "highest_plasma_frequency_eV": 4.59, "resistivity_times_mean_free_path_along_best_axis_1e-16_ohm_m2": 21.7, "resistivity_times_mean_free_path_along_worst_axis_1e-16_ohm_m2": 88.9}, "structure": {"cell": {"a": 4.655, "c": 11.879}, "sites": [["Sr", "2g", 0, 0.5, 0.2561], ["Mg", "1a", 0, 0, 0], ["In", "1c", 0.5, 0.5, 0.5], ["In", "1d", 0, 0, 0.5], ["In", "2g", 0, 0.5, 0.8608], ["Al", "1b", 0.5, 0.5, 0], ["Al", "2g", 0, 0.5, 0.6355]], "relaxed_in": "r²SCAN", "starting_structure": "a calculated one from the Alexandria database"}, "ground_state": {"method": "r²SCAN", "program": "dft", "energy_above_hull_meV_per_atom": 31, "magnetic_order": "none"}, "notes_on_the_results": {"notes": ["The plasma frequency is 4.59 eV in the ab plane and 1.96 along c, with a root mean square of 3.92. On their own k-mesh, these sums have 0.21 states per eV and atom at the Fermi level.", "The resistivity times λ is 21.7 × 10⁻¹⁶ Ω m² in the ab plane and 88.9 along c, with a harmonic mean of 29.0."]}, "run_times": {"this_property": ["r²SCAN single point with band energies (10 atoms, 196 k-points, bands at 40 k-points): 19 s on 4 vCPUs (AMD EPYC).", "r²SCAN single point with band energies, 11 runs (10 atoms, 196 k-points): from 10 s (bands at 92 k-points) to 52 s (bands at 1,848 k-points) on 16 vCPUs (AMD EPYC), summing to 4.8 min.", "BoltzTraP2, band interpolation and Boltzmann transport, 5 runs (10 atoms, 5 bands): from 5 s (40 irreducible k-points) to 20 s (1,350 irreducible k-points) on 4 vCPUs (AMD EPYC), summing to 45 s.", "BoltzTraP2, band interpolation and Boltzmann transport (10 atoms, 5 bands, 3,696 irreducible k-points): 78 s on 32 vCPUs (AMD EPYC).", "Together these used 2.1 vCPU-hours."]}}